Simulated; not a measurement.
{"formula": "MgPtSe2", "space_group": "Immm", "property": "plasma frequency and Fermi velocity", "method": {"name": "r²SCAN+rVV10", "program": "The DFT code and BoltzTraP2 26.3.1", "known_error": "In our tests on 28 metals, its plasma frequencies missed the measured ones by 13% in the median and were mostly too high, most of all in the magnets Fe and FeSn, at 1.7 and 2.6 times the measured."}, "notes": ["BoltzTraP2 interpolated the bands from 941 irreducible k-points. The sums over the Fermi surface are at 300 K, without spin–orbit coupling. The plasma frequency is Drude's, unscreened. All electrons are taken to have one mean free path λ, which isn't calculated. Correlations that make electrons heavier are left out."], "caution": "Some of these results are doubtful; see the notes after them.", "values": {"plasma_frequency_eV": 0.8, "rms_fermi_velocity_1e5_m_per_s": 3.07, "resistivity_times_mean_free_path_1e-16_ohm_m2": 255, "lowest_plasma_frequency_eV": 0.45, "highest_plasma_frequency_eV": 0.93, "resistivity_times_mean_free_path_along_best_axis_1e-16_ohm_m2": 199, "resistivity_times_mean_free_path_along_worst_axis_1e-16_ohm_m2": 553}, "structure": {"cell": {"a": 3.737, "b": 4.222, "c": 11.44}, "sites": [["Mg", "2a", 0, 0, 0], ["Pt", "2c", 0.5, 0.5, 0], ["Se", "4j", 0.5, 0, 0.3541]], "relaxed_in": "r²SCAN+rVV10", "starting_structure": "a calculated one from the Alexandria database"}, "ground_state": {"method": "r²SCAN+rVV10", "program": "dft", "energy_above_hull_meV_per_atom": 168, "magnetic_order": "none"}, "notes_on_the_results": {"notes": ["The plasma frequency is 0.93 eV along a, 0.92 along b and 0.45 along c, with a root mean square of 0.80. On their own k-mesh, these sums have 0.059 states per eV and atom at the Fermi level.", "The resistivity times λ is 199 × 10⁻¹⁶ Ω m² along b, 202 along a and 553 along c, with a harmonic mean of 255.", "In this method it has few carriers, whose number rests on a slight overlap of the bands, so these figures are only rough.", "The remaining notes are on the crystal's structure and ground state.", "The ground state's bands, in r²SCAN+rVV10, touch or overlap only slightly, and that functional can close a real gap."]}, "run_times": {"this_property": ["r²SCAN+rVV10 single point with band energies, 3 runs (4 atoms, 480 k-points): from 11 s (bands at 145 k-points) to 13 s (bands at 320 k-points) on 4 vCPUs, summing to 36 s.", "r²SCAN+rVV10 single point with band energies, 2 runs (4 atoms, 480 k-points): 6 s (bands at 363 k-points) and 8 s (bands at 941 k-points) on 16 vCPUs (AMD EPYC).", "BoltzTraP2, band interpolation and Boltzmann transport, 3 runs (4 atoms, 2 bands): from 3 s (145 irreducible k-points) to 6 s (941 irreducible k-points) on 4 vCPUs, summing to 13 s.", "Together these used 7.0 vCPU-minutes."]}}